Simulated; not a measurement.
{"formula": "V2RhPt5", "space_group": "Pbam", "property": "electric field gradients and quadrupole couplings", "method": {"name": "r²SCAN", "program": "dft", "known_error": "These runs use the DFT code's usual PAW data, as the ground state did."}, "notes": ["The gradients are for atoms at rest. Vzz is the tensor's principal value of largest size. A coupling is the size of eQVzz/h, for the isotope's tabulated quadrupole moment Q (Stone, IAEA, INDC(NDS)-0833, 2021). A site's number counts its element's sites in the structure's order.", "Spin–orbit coupling is left out, which can move the gradients at and beside Pt. In our tests it moved some heavy elements' by next to nothing, and Bi's in Bi₂Se₃ by over half.", "The gradients are those of the magnetic state, whose order, uneven filling of the orbitals or slight distortion can give a site a gradient or an asymmetry that the structure's symmetry forbids. Where it makes a site's atoms differ, the largest is given. An NQR line leaves out the hyperfine field of that order, which would split it.", "The remaining notes are on the crystal's structure and ground state.", "r²SCAN can give a metal moments that are too large, or that the real one lacks, and can choose the wrong order."], "caution": "Some of these results are doubtful; see the notes after them.", "values": {"sites": {"V": {"Vzz_1e21_V_per_m2": -1.21, "asymmetry": 0.41, "isotope": "51V", "quadrupole_coupling_size_MHz": 1.52, "highest_NQR_line_MHz": 0.319}, "Rh": {"Vzz_1e21_V_per_m2": -3.15, "asymmetry": 0.06}, "Pt1": {"Vzz_1e21_V_per_m2": -4.47, "asymmetry": 0.14, "Vzz_axis": "at 45° to its shortest bond (to Pt)"}, "Pt2": {"Vzz_1e21_V_per_m2": -4.24, "asymmetry": 0.13, "Vzz_axis": "along c"}, "Pt3": {"Vzz_1e21_V_per_m2": -4.24, "asymmetry": 0.15, "Vzz_axis": "at 90° to its shortest bond (to V)"}}}, "structure": {"cell": {"a": 5.492, "b": 10.995, "c": 3.861}, "sites": [["V", "4g", 0.2415, 0.1228, 0], ["Rh", "2b", 0, 0, 0.5], ["Pt", "2d", 0, 0.5, 0.5], ["Pt", "4g", 0.2509, 0.8767, 0], ["Pt", "4h", 0.0025, 0.7514, 0.5]], "relaxed_in": "r²SCAN", "starting_structure": "a calculated one from the Alexandria database"}, "ground_state": {"method": "r²SCAN", "program": "dft", "energy_above_hull_meV_per_atom": 0, "magnetic_order": "ferrimagnetic"}, "notes_on_the_results": {"notes": ["By Löwdin's projections in the DFT code, Pt1's d orbitals hold 8.93 electrons, and dxy + dx²−y² − (dxz + dyz)/2 − dz² is +0.04, with z along the axis of Vzz; Pt2's d orbitals hold 8.92 electrons, and dxy + dx²−y² − (dxz + dyz)/2 − dz² is +0.04, with z along the axis of Vzz; Pt3's d orbitals hold 8.93 electrons, and dxy + dx²−y² − (dxz + dyz)/2 − dz² is +0.04, with z along the axis of Vzz. These counts move charge from anions to cations, so they compare only between sites with like neighbours, and to about 0.03 electron. A positive imbalance makes Vzz more positive, but uneven p orbitals, which aren't counted, often outweigh it.", "The gradient at Pt1, Pt2 and Pt3 is what is left of large parts that cancel.", "At V and Rh, a coarser mesh of k-points may change the gradient by up to a quarter, or by 0.04 × 10²¹ V/m² where it is small.", "We haven't compared a gradient at Pt1, Pt2 and Pt3 with measurement, so the known error doesn't cover it."]}, "run_times": {"this_property": ["r²SCAN single point with electric field gradients (16 atoms, 768 k-points, spin-polarised): 3.3 min on 16 vCPUs (Intel Xeon).", "r²SCAN single point with electric field gradients on a coarser k-mesh as a check (16 atoms, 420 k-points, spin-polarised): 62 s on 16 vCPUs (Intel Xeon).", "r²SCAN single point (16 atoms, 420 k-points, spin-polarised): 3.3 min on 16 vCPUs (Intel Xeon).", "Together these used 2.0 vCPU-hours."]}}